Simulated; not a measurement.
{"formula": "BeSnP2", "space_group": "I-42d", "property": "point defect", "of": {"defect": "Sn on P's site"}, "method": {"name": "r²SCAN supercell at one k-point, searched from several starting structures in PBEsol, corrected for its size, and set against HSE06's band edges", "program": "VASP 6.6.1, with our DFT code for the band edges and the permittivity, and pydefect 0.10.1 for the correction", "known_error": "This sort of defect wasn't checked systematically, but donors' levels deeper than 0.1 eV were 0.4 eV from measured ones on average, and anion vacancies' 0.6 eV; formation energies were 0.5 eV off for Schottky and Frenkel pairs, nearly all in halides, and a like calculation of neutral oxygen vacancies was 0.8 eV off."}, "notes": ["Charges from +3 to −1 were calculated, in a supercell of 48 atoms whose images lie 10.1 Å apart. There, at one mean-value k-point, away from Γ, VASP relaxed 15 defect structures with PBEsol, and then, with r²SCAN, the best at each charge that the defect held. A relaxation stops, often at its first step in the second functional, once it is predicted to gain under 4 meV more in the first or 8 meV in the second, and that gain is counted. One that runs out of steps may have up to 50 meV left. The size correction (after Kumagai and Oba) uses a static permittivity of 11.7 to 11.8 by axis.", "The remaining notes are on the crystal's structure and ground state.", "The gap in r²SCAN is typically 20 to 30% too narrow, by our tests."], "caution": "Some of these results are doubtful; see the notes after them.", "structure": {"cell": {"a": 5.408, "c": 10.874}, "sites": [["Be", "4a", 0, 0, 0], ["Sn", "4b", 0, 0, 0.5], ["P", "8d", 0.1986, 0.25, 0.125]], "relaxed_in": "r²SCAN", "starting_structure": "a calculated one from the Materials Project"}, "values": {"host_band_gap_eV": 1.64, "stable_charges": [1, 0, -1], "transition_levels": [{"charges": "+1/0", "above_valence_band_eV": 0.35, "below_conduction_band_eV": 1.29}, {"charges": "0/-1", "above_valence_band_eV": 0.91, "below_conduction_band_eV": 0.73}], "formation_energy_with_fermi_level_at_valence_band_top_eV": {"+2": 1.92, "+1": 1.37, "0": 1.73, "-1": 2.64}, "formation_energy_with_fermi_level_in_mid_gap_eV": 1.73, "growth_for_these_energies": {"favours_the_defect": "most", "chemical_potentials_from_elements_at_0_K_eV": {"Sn": 0.0, "P": -0.49}, "in_equilibrium_with": ["elemental Sn", "solid BeP₂ from the Materials Project", "solid Be₃P₂ (structure by analogy)"]}, "opposite_growth": {"chemical_potentials_from_elements_at_0_K_eV": {"Sn": 0.0, "P": -0.11}, "in_equilibrium_with": ["elemental Sn", "solid SnP from our own calculations"], "adds_to_formation_energy_eV": 0.38}, "unpaired_electrons": {"+1": 0, "0": 1, "-1": 0}, "capture_of_a_carrier": {"charge_before": -1, "captures": "hole", "zero_phonon_line_eV": 0.91, "relaxation_energy_eV": 0.17, "mean_phonon_energy_meV": 53, "huang_rhys_factor": 3.2, "classical_barrier_to_nonradiative_capture_eV": 0.84, "emission_peak_if_radiative_eV": 0.75, "emission_width_at_300_K_eV": 0.25}}, "ground_state": {"method": "r²SCAN", "program": "our DFT code", "energy_above_hull_meV_per_atom": 5, "magnetic_order": "none"}, "notes_on_the_results": {"notes": ["Aligned by the mean electrostatic potential, HSE06's valence-band top lies 0.28 eV below r²SCAN's, and its conduction-band bottom 0.14 eV above r²SCAN's, whose gap is 1.21 eV with the supercell's settings. These values leave out spin–orbit coupling, which narrows the ground state's gap by 0.03 eV. Unless it is said below, a deep level stays put while those edges move, so its depth changes by that edge's shift.", "At a charge of −1, it has 2 Be at 2.37 Å and 2 Sn at 2.70 Å, where P had 2 Be at 2.20 Å and 2 Sn at 2.52 Å. At a charge of 0, with one unpaired electron and 39% of the atoms' spin on one Sn, it has 2 Be at 2.42 to 2.50 Å and 2 Sn at 2.74 Å, where P had 2 Be at 2.20 Å and 2 Sn at 2.52 Å. At a charge of +1, it has 2 Be at 2.43 to 2.73 Å and 2 Sn at 2.74 to 2.78 Å, where P had 2 Be at 2.20 Å and 2 Sn at 2.52 Å.", "These energies put the crystal 5 meV per atom above its competing phases of other formulas, which is within the functional's error, so it is taken as level with them, which narrows the chemical potentials' range or fixes them.", "At a charge of −1 the defect can capture a hole from the valence-band top, which frees 0.91 eV. The atoms then move, by 1.6 amu^½ Å in mass-weighted distance, and give 0.17 eV to phonons, so the emission peaks at 0.75 eV. Of that relaxation, 0.03 eV is the correction for the cell's size, mostly for the ions' polarisation beyond it. The motion and its forces are only those within the cell. By the forces that set off that motion, the phonons' mean energy is 53 meV, and so the Huang–Rhys factor is 3.2. That makes the band 0.22 eV wide at half its height in the cold, and 0.25 eV at 300 K. The two states' parabolas cross 0.84 eV up, which is the classical barrier to capture without light. Any error in HSE06's gap passes into these energies. Stiff modes rule the phonons' mean energy, so the Huang–Rhys factor is a lower bound. In our tests in GaN, this method's emission peaks were 0.15 to 0.9 eV too low.", "Not every starting structure settled in the search for a distortion that traps a hole at a charge of −1, so a lower state at a charge of 0 may have been missed.", "With the Fermi level at the valence-band top, the formation energy is 2.77 eV at a charge of +3. By these runs that charge is never stable, and in a larger cell the defect may not keep it.", "At a charge of +2, where it isn't stable, the last carriers may be the band's own, which only so small a cell holds near the defect. Only the nearest neighbours are listed, so longer bonds may be left out."]}, "run_times": {"this_property": ["Our DFT code, r²SCAN single point (8 atoms, 75 k-points): 6 s on 4 vCPUs (Intel Xeon Platinum 8488C).", "Our DFT code, HSE06 single point with band energies (8 atoms, 5×5×5 k-mesh, bands at 3 k-points): 62 s on 16 vCPUs (AMD EPYC).", "Our DFT code, r²SCAN single point with band energies (8 atoms, 147 k-points, bands at 4 k-points): 7 s on 4 vCPUs (AMD EPYC).", "Our DFT code, r²SCAN DFPT Γ-point phonons, permittivity and Born charges with their ground state (8 atoms, 147 k-points, 8×8×8 k-mesh for the density and further k-points of its own for the field's response): 29 s on 16 vCPUs (AMD EPYC).", "pydefect, finite-size charge corrections, 17 runs: 2 to 3 s each on 4 vCPUs, summing to 41 s.", "Its runs, timed or not, include those on the perfect crystal, and any on an element, but not those behind its hull of competing phases."]}}